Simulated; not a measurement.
{"material": "amorphous B₀.₆P₀.₄O₁.₉ on monolayer WSe₂", "family": "amorphous insulators on monolayer channels", "design": {"channel": "WSe2", "host": "B", "guest": "P", "share": 0.4, "nitrogen": 0}, "what": "one periodic stack of amorphous B₀.₆P₀.₄O₁.₉ and monolayer WSe₂, with two interfaces", "formula": "W12B30H8O99P20Se24", "method": "A stack is periodic, with one perfect trigonal prismatic sheet of 12 formula units between the two faces of a film of the insulator. The film was melted and quenched alone by the learned potential PET-MAD, with every mass set to 25 u, and four hydrogens on each face, which extra anions balance (two H₂O in an oxide). Restraints kept it within 21 Å, the anions apart, and each hydrogen on an anion near its face. That potential, with D3's dispersion, laid the sheet on the film and set the stack's height. Then r²SCAN+rVV10 relaxed its atoms for up to about eight steps at Γ, and r²SCAN at one other k-point lined up the sheet and the film's middle by the potentials at their atoms. The insulator's edges are medians over 6 cells of the glass alone, which PET-MAD quenched and r²SCAN relaxed. They are from PBE0 with 1/ε∞ of exact exchange, in one snapshot of PET-MAD's zero-point and 300 K vibrations. The sheet is cut from the 2H crystal, as r²SCAN+rVV10 relaxes that. Its edges are the free sheet's in HSE06, each moved as spin–orbit coupling moves r²SCAN's. The code is our DFT code, but for the crystal, the spin–orbit shifts and the glass's ε∞, which are VASP's.", "check_against_measurements": {"summary": "This method failed its check, against 20 barriers for holes by photoemission on MoS₂ and WS₂ of one or more layers. A change of insulator was 1.31 eV off (root mean square), where 0.5 was allowed and predicting no change gives 1.28. The values were 1.0 eV off, and the worst, one each of TiO₂ and ZnO, 2.5 eV. Three changes of channel on silica were 0.95 eV off, against 0.57. Six conduction edges by internal photoemission were from 0.4 eV too low to 1.4 eV too high. These figures are from before hydrogen was tethered to the anions in the melt. The channel's gap, which the barrier for electrons subtracts, is unchecked, as are the density, the permittivity and the bonds.", "properties": {}}, "caveats": ["The barriers rest on the dipoles of the film's faces, which the potential and the assumed amount of hydrogen set, and the standard errors leave that out. The potential feels no long-range field, and nothing keeps a film unpolarised. So a stack's barriers are for the film's middle, between faces whose own can differ by 2 eV. An insulator that is grown on a sheet may meet it quite differently, and its screening of the sheet's gap isn't included.", "A stack has a gap if r²SCAN gives it over 0.3 eV at its one k-point. The others are averaged in, and the mean is unsound if they are the majority.", "By our own rule, a cell is partly crystallised if its cations' strongest Bragg peak is over half a perfect crystal's. Glassy ones have 0.15 to 0.4 of it, and some lie between.", "The hybrid's gaps of these glasses can miss those of real films by about 2 eV either way. Silica's is 9.9 eV against a measured 8.9 (Afanas'ev and Stesmans, 2000).", "The quick quench leaves defects in some films, such as molecules of water, or silicon with under four anions."], "this_stack": {"electron_barrier_ev": 1.479, "hole_barrier_ev": 6.631, "r2scan_gap_at_one_k_point_ev": 2.304}, "mean_of_all_stacks": {"electron_barrier_ev": 2.695, "hole_barrier_ev": 5.42, "percent_with_a_gap": 75.0}, "partly_crystallised": false, "strongest_bragg_peak_of_the_cations": 0.178, "closest_pair_across_without_hydrogen": {"atoms": "Se–O", "angstrom": 2.99}, "hydrogens_on_no_anion": 0, "oxygens_with_two_or_more_hydrogens": 1, "quench_ps": 14.4, "structure_from_learned_potential": {"lattice_angstrom": [[11.424, 0.0, 0.0], [-5.712, 9.894, 0.0], [0.0, 0.0, 26.924]], "sites_fractional": [["W", 0.1824, 0.6669, 0.0572], ["Se", 0.8476, 0.334, 0.9972], ["Se", 0.8475, 0.3334, 0.1199], ["W", 0.3479, 0.9998, 0.0577], ["Se", 0.0141, 0.6661, 0.9961], ["Se", 0.0165, 0.6677, 0.1188], ["W", 0.1816, 0.1664, 0.0587], ["Se", 0.8482, 0.8336, 0.9963], ["Se", 0.8478, 0.8323, 0.1199], ["W", 0.3479, 0.4998, 0.0573], ["Se", 0.0156, 0.1652, 0.9975], ["Se", 0.0141, 0.1664, 0.1206], ["W", 0.5152, 0.8338, 0.0575], ["Se", 0.1801, 0.4981, 0.9956], ["Se", 0.182, 0.5003, 0.1191], ["W", 0.5138, 0.3332, 0.0581], ["Se", 0.1814, 0.0006, 0.9961], ["Se", 0.1816, 0.9994, 0.1201], ["W", 0.6814, 0.6665, 0.0578], ["Se", 0.3473, 0.3321, 0.996], ["Se", 0.3482, 0.3346, 0.1198], ["W", 0.8482, 0.9995, 0.0586], ["Se", 0.5154, 0.667, 0.9957], ["Se", 0.5144, 0.6667, 0.1192], ["W", 0.6812, 0.1663, 0.0581], ["Se", 0.349, 0.834, 0.9954], ["Se", 0.3482, 0.8332, 0.1193], ["W", 0.8474, 0.5002, 0.0584], ["Se", 0.5152, 0.167, 0.9962], ["Se", 0.5142, 0.1666, 0.1197], ["W", 0.0148, 0.8338, 0.0579], ["Se", 0.6811, 0.4993, 0.9964], ["Se", 0.6803, 0.4999, 0.1198], ["W", 0.0144, 0.3324, 0.0582], ["Se", 0.6834, 0.0011, 0.9963], ["Se", 0.6805, 0.9994, 0.1199], ["B", 0.5738, 0.6588, 0.5043], ["O", 0.3423, 0.4729, 0.6927], ["O", 0.6507, 0.3517, 0.532], ["O", 0.2182, 0.1547, 0.4541], ["O", 0.9154, 0.7821, 0.5123], ["O", 0.3269, 0.5737, 0.6108], ["B", 0.3697, 0.843, 0.4473], ["P", 0.7052, 0.9431, 0.8508], ["B", 0.6296, 0.1178, 0.7297], ["P", 0.8792, 0.9873, 0.3793], ["O", 0.2747, 0.518, 0.5188], ["B", 0.8436, 0.5047, 0.4367], ["O", 0.2353, 0.5486, 0.8425], ["O", 0.8635, 0.0519, 0.687], ["O", 0.0122, 0.2753, 0.5707], ["O", 0.3581, 0.1156, 0.8074], ["O", 0.6486, 0.7767, 0.4759], ["B", 0.9761, 0.6233, 0.7044], ["O", 0.0699, 0.8144, 0.4465], ["P", 0.7606, 0.4079, 0.574], ["O", 0.1173, 0.7474, 0.3644], ["O", 0.0425, 0.714, 0.7418], ["O", 0.3587, 0.3272, 0.3097], ["O", 0.6625, 0.8726, 0.7974], ["O", 0.569, 0.1908, 0.4683], ["P", 0.0065, 0.7288, 0.3233], ["O", 0.5062, 0.6967, 0.5471], ["O", 0.9819, 0.5657, 0.4273], ["O", 0.4104, 0.9376, 0.4069], ["O", 0.6068, 0.9748, 0.8721], ["P", 0.4624, 0.3724, 0.2676], ["O", 0.2481, 0.4182, 0.7827], ["O", 0.5852, 0.1739, 0.38], ["O", 0.5264, 0.3509, 0.4138], ["O", 0.789, 0.1541, 0.2421], ["O", 0.7737, 0.7513, 0.6833], ["O", 0.8588, 0.0769, 0.3463], ["B", 0.5931, 0.8539, 0.4628], ["O", 0.4507, 0.2814, 0.228], ["O", 0.0202, 0.3196, 0.8233], ["O", 0.8587, 0.3565, 0.5578], ["O", 0.7141, 0.3866, 0.6252], ["O", 0.0205, 0.8904, 0.7032], ["O", 0.7562, 0.8653, 0.8822], ["O", 0.634, 0.0199, 0.7016], ["P", 0.9151, 0.7955, 0.6612], ["O", 0.0059, 0.9718, 0.3691], ["B", 0.6503, 0.7508, 0.6727], ["B", 0.5127, 0.1875, 0.6713], ["B", 0.0605, 0.8434, 0.5017], ["B", 0.5729, 0.2162, 0.5184], ["B", 0.0786, 0.9903, 0.326], ["B", 0.9755, 0.5765, 0.2411], ["P", 0.41, 0.5233, 0.6453], ["O", 0.9857, 0.4088, 0.6319], ["O", 0.2967, 0.7255, 0.5584], ["O", 0.3396, 0.0701, 0.3517], ["O", 0.8401, 0.5652, 0.557], ["O", 0.2559, 0.159, 0.7394], ["B", 0.1783, 0.1805, 0.7072], ["O", 0.7507, 0.1108, 0.6174], ["O", 0.6668, 0.6157, 0.8828], ["P", 0.8931, 0.2246, 0.8587], ["O", 0.0309, 0.5066, 0.2202], ["O", 0.4633, 0.6393, 0.8012], ["B", 0.7572, 0.0236, 0.2486], ["P", 0.7268, 0.0177, 0.6585], ["O", 0.6744, 0.1335, 0.7774], ["B", 0.815, 0.0477, 0.4676], ["O", 0.4442, 0.3269, 0.8513], ["O", 0.1174, 0.7693, 0.5299], ["O", 0.5869, 0.6544, 0.3303], ["O", 0.474, 0.0888, 0.638], ["O", 0.8693, 0.13, 0.507], ["B", 0.0767, 0.8464, 0.7392], ["O", 0.3072, 0.9391, 0.5828], ["B", 0.5714, 0.9282, 0.314], ["P", 0.3099, 0.5816, 0.7875], ["B", 0.2362, 0.2646, 0.4279], ["O", 0.063, 0.8752, 0.3023], ["B", 0.6771, 0.2165, 0.814], ["O", 0.8635, 0.5658, 0.2209], ["O", 0.2759, 0.6541, 0.7519], ["O", 0.7641, 0.377, 0.4195], ["O", 0.9267, 0.6618, 0.6645], ["B", 0.9566, 0.3963, 0.6813], ["O", 0.0741, 0.1947, 0.7219], ["O", 0.169, 0.9348, 0.7719], ["O", 0.2299, 0.7185, 0.4367], ["O", 0.9456, 0.8589, 0.6125], ["O", 0.1298, 0.9794, 0.5122], ["P", 0.6208, 0.6005, 0.283], ["O", 0.1607, 0.112, 0.3056], ["O", 0.7388, 0.6989, 0.2544], ["O", 0.5802, 0.7408, 0.7206], ["O", 0.7896, 0.5656, 0.4653], ["O", 0.2182, 0.2542, 0.378], ["B", 0.4185, 0.0809, 0.5902], ["O", 0.7905, 0.2698, 0.8454], ["O", 0.4815, 0.5203, 0.2517], ["B", 0.9459, 0.3359, 0.589], ["O", 0.511, 0.1175, 0.5505], ["O", 0.9603, 0.498, 0.7086], ["O", 0.6682, 0.6238, 0.5299], ["B", 0.9899, 0.1867, 0.5326], ["O", 0.9265, 0.2798, 0.7066], ["P", 0.2697, 0.8431, 0.5397], ["O", 0.0449, 0.659, 0.2818], ["O", 0.5922, 0.2614, 0.8236], ["O", 0.6803, 0.9904, 0.4568], ["O", 0.8378, 0.9772, 0.2304], ["P", 0.8022, 0.6381, 0.516], ["O", 0.6941, 0.6674, 0.7874], ["O", 0.8448, 0.0794, 0.8359], ["P", 0.6025, 0.2814, 0.4207], ["P", 0.1006, 0.7147, 0.4214], ["O", 0.2137, 0.1985, 0.6561], ["B", 0.4614, 0.2341, 0.8261], ["B", 0.2456, 0.2234, 0.3332], ["O", 0.4981, 0.9932, 0.3193], ["O", 0.3508, 0.9065, 0.4929], ["B", 0.9562, 0.1787, 0.7034], ["B", 0.3392, 0.4784, 0.4812], ["O", 0.9002, 0.0258, 0.4359], ["O", 0.8695, 0.6558, 0.3434], ["P", 0.3529, 0.2561, 0.6309], ["O", 0.559, 0.6282, 0.6424], ["O", 0.5812, 0.1979, 0.7136], ["B", 0.6407, 0.7816, 0.3523], ["B", 0.258, 0.0703, 0.7731], ["P", 0.3572, 0.6307, 0.5566], ["O", 0.4734, 0.5417, 0.4789], ["P", 0.61, 0.726, 0.7745], ["O", 0.0913, 0.1621, 0.5229], ["O", 0.6649, 0.8668, 0.6451], ["O", 0.2099, 0.3174, 0.8732], ["P", 0.4455, 0.0396, 0.365], ["O", 0.5675, 0.8448, 0.3516], ["O", 0.6357, 0.9334, 0.2713], ["O", 0.4569, 0.7928, 0.4573], ["O", 0.2531, 0.3789, 0.4511], ["B", 0.1428, 0.097, 0.4958], ["O", 0.3937, 0.4, 0.6098], ["O", 0.7623, 0.833, 0.3755], ["P", 0.1754, 0.3878, 0.8359], ["O", 0.3508, 0.1701, 0.5879], ["O", 0.609, 0.4578, 0.296], ["O", 0.9307, 0.2404, 0.9108], ["O", 0.4612, 0.2776, 0.6694], ["H", 0.828, 0.6211, 0.2346], ["H", 0.8784, 0.2095, 0.2288], ["H", 0.1148, 0.5268, 0.2356], ["H", 0.8035, 0.8823, 0.2374], ["H", 0.3512, 0.3051, 0.8571], ["H", 0.706, 0.7607, 0.8847], ["H", 0.6832, 0.6148, 0.8468], ["H", 0.5796, 0.5357, 0.8877]]}, "structure_after_r2scan": {"lattice_angstrom": [[11.424, 0.0, 0.0], [-5.712, 9.894, 0.0], [0.0, 0.0, 26.924]], "sites_fractional": [["W", 0.2037, 0.6771, 0.0658], ["Se", 0.87, 0.345, 0.004], ["Se", 0.8692, 0.3427, 0.1278], ["W", 0.3703, 0.0105, 0.0658], ["Se", 0.0363, 0.6769, 0.0041], ["Se", 0.0374, 0.6772, 0.128], ["W", 0.2035, 0.177, 0.0663], ["Se", 0.8707, 0.8441, 0.0039], ["Se", 0.8697, 0.8434, 0.1279], ["W", 0.3702, 0.5106, 0.0655], ["Se", 0.038, 0.1767, 0.0043], ["Se", 0.0365, 0.1771, 0.1283], ["W", 0.5367, 0.8439, 0.0653], ["Se", 0.2028, 0.5099, 0.0036], ["Se", 0.2037, 0.5102, 0.1277], ["W", 0.5363, 0.3432, 0.0659], ["Se", 0.2033, 0.0106, 0.0041], ["Se", 0.204, 0.0104, 0.1283], ["W", 0.7032, 0.6772, 0.0656], ["Se", 0.3696, 0.3431, 0.0038], ["Se", 0.3703, 0.3445, 0.1278], ["W", 0.8704, 0.0106, 0.0659], ["Se", 0.5368, 0.6771, 0.0033], ["Se", 0.5367, 0.6777, 0.1275], ["W", 0.7031, 0.177, 0.0655], ["Se", 0.3697, 0.8438, 0.0035], ["Se", 0.3706, 0.8438, 0.1277], ["W", 0.8696, 0.5104, 0.0663], ["Se", 0.5364, 0.1769, 0.0035], ["Se", 0.5371, 0.1769, 0.1279], ["W", 0.037, 0.8439, 0.0661], ["Se", 0.7033, 0.51, 0.0039], ["Se", 0.702, 0.5104, 0.1278], ["W", 0.0364, 0.3432, 0.0658], ["Se", 0.7043, 0.0107, 0.0034], ["Se", 0.7026, 0.0102, 0.1274], ["B", 0.5734, 0.6601, 0.5014], ["O", 0.3311, 0.4708, 0.6888], ["O", 0.6529, 0.3571, 0.5266], ["O", 0.2235, 0.1638, 0.4523], ["O", 0.9177, 0.7882, 0.5099], ["O", 0.3223, 0.574, 0.6065], ["B", 0.3705, 0.8485, 0.4429], ["P", 0.7017, 0.9268, 0.8486], ["B", 0.6274, 0.1177, 0.728], ["P", 0.8731, 0.9883, 0.3767], ["O", 0.2739, 0.5225, 0.5147], ["B", 0.8429, 0.5144, 0.4313], ["O", 0.2128, 0.5466, 0.8371], ["O", 0.8586, 0.0466, 0.6843], ["O", 0.0074, 0.2741, 0.569], ["O", 0.3358, 0.1059, 0.8094], ["O", 0.6455, 0.7761, 0.4721], ["B", 0.9569, 0.6099, 0.7063], ["O", 0.0701, 0.8221, 0.4432], ["P", 0.7592, 0.4116, 0.5698], ["O", 0.1189, 0.7584, 0.3601], ["O", 0.02, 0.6999, 0.7442], ["O", 0.3506, 0.3359, 0.3092], ["O", 0.6623, 0.8603, 0.7938], ["O", 0.5709, 0.1963, 0.4634], ["P", 0.0041, 0.7336, 0.3186], ["O", 0.5056, 0.6991, 0.5441], ["O", 0.9814, 0.5745, 0.4226], ["O", 0.4167, 0.9459, 0.4038], ["O", 0.598, 0.9519, 0.8689], ["P", 0.4622, 0.3669, 0.2703], ["O", 0.2296, 0.4165, 0.7784], ["O", 0.5829, 0.1821, 0.375], ["O", 0.5215, 0.3551, 0.4115], ["O", 0.7852, 0.1667, 0.2483], ["O", 0.7616, 0.7489, 0.6831], ["O", 0.8518, 0.085, 0.3485], ["B", 0.5905, 0.8539, 0.459], ["O", 0.4521, 0.2611, 0.2381], ["O", 0.0042, 0.3097, 0.8225], ["O", 0.8561, 0.3573, 0.5557], ["O", 0.7079, 0.3912, 0.6203], ["O", 0.0062, 0.8786, 0.7035], ["O", 0.7581, 0.8515, 0.8779], ["O", 0.6319, 0.0204, 0.6991], ["P", 0.901, 0.7842, 0.6617], ["O", 0.999, 0.9745, 0.364], ["B", 0.6395, 0.7494, 0.6709], ["B", 0.5157, 0.192, 0.6683], ["B", 0.0623, 0.8499, 0.4983], ["B", 0.575, 0.2213, 0.5133], ["B", 0.0725, 0.9943, 0.3208], ["B", 0.963, 0.5422, 0.2495], ["P", 0.4026, 0.5222, 0.6422], ["O", 0.975, 0.4024, 0.6314], ["O", 0.2979, 0.7303, 0.5545], ["O", 0.3339, 0.0718, 0.3505], ["O", 0.8425, 0.5682, 0.5522], ["O", 0.2504, 0.1379, 0.7339], ["B", 0.1753, 0.1678, 0.7039], ["O", 0.7496, 0.1114, 0.6153], ["O", 0.6646, 0.602, 0.88], ["P", 0.8816, 0.2077, 0.8596], ["O", 0.018, 0.4625, 0.242], ["O", 0.4413, 0.6448, 0.7968], ["B", 0.7637, 0.0397, 0.2512], ["P", 0.7232, 0.0166, 0.6563], ["O", 0.6645, 0.1259, 0.776], ["B", 0.8131, 0.0449, 0.4651], ["O", 0.436, 0.3191, 0.8525], ["O", 0.1199, 0.7754, 0.5261], ["O", 0.5813, 0.6624, 0.3222], ["O", 0.48, 0.096, 0.6338], ["O", 0.8669, 0.1279, 0.5048], ["B", 0.0572, 0.8334, 0.7411], ["O", 0.312, 0.9447, 0.579], ["B", 0.568, 0.9325, 0.3108], ["P", 0.2875, 0.5793, 0.7826], ["B", 0.2342, 0.2691, 0.4246], ["O", 0.0589, 0.8797, 0.2978], ["B", 0.6618, 0.1978, 0.8162], ["O", 0.841, 0.5067, 0.2314], ["O", 0.2526, 0.6479, 0.7455], ["O", 0.7618, 0.3866, 0.4141], ["O", 0.9058, 0.6475, 0.6666], ["B", 0.95, 0.389, 0.6812], ["O", 0.0709, 0.181, 0.719], ["O", 0.1479, 0.9219, 0.7741], ["O", 0.2294, 0.7266, 0.4323], ["O", 0.9349, 0.8434, 0.6122], ["O", 0.1319, 0.9855, 0.5093], ["P", 0.623, 0.5979, 0.2799], ["O", 0.1558, 0.1171, 0.3016], ["O", 0.7461, 0.6897, 0.2527], ["O", 0.5644, 0.7384, 0.7168], ["O", 0.7906, 0.575, 0.4611], ["O", 0.2041, 0.2495, 0.3756], ["B", 0.4233, 0.0873, 0.5863], ["O", 0.7732, 0.2473, 0.8479], ["O", 0.4879, 0.511, 0.247], ["B", 0.9393, 0.3328, 0.5878], ["O", 0.5141, 0.1235, 0.546], ["O", 0.9468, 0.4866, 0.7088], ["O", 0.6705, 0.629, 0.5274], ["B", 0.9875, 0.1873, 0.5303], ["O", 0.9294, 0.275, 0.7058], ["P", 0.2722, 0.8489, 0.5357], ["O", 0.0403, 0.664, 0.2772], ["O", 0.5707, 0.2337, 0.827], ["O", 0.6784, 0.9905, 0.4544], ["O", 0.8548, 0.0021, 0.2368], ["P", 0.8042, 0.6442, 0.5125], ["O", 0.6537, 0.634, 0.781], ["O", 0.8376, 0.0665, 0.8334], ["P", 0.6007, 0.2882, 0.4161], ["P", 0.1007, 0.7237, 0.4165], ["O", 0.2135, 0.1948, 0.6529], ["B", 0.4448, 0.2199, 0.8288], ["B", 0.2369, 0.2277, 0.3299], ["O", 0.4949, 0.9987, 0.3155], ["O", 0.3533, 0.9123, 0.4891], ["B", 0.9547, 0.1712, 0.7016], ["B", 0.3389, 0.4819, 0.4778], ["O", 0.8958, 0.0184, 0.4343], ["O", 0.8713, 0.6611, 0.3423], ["P", 0.3529, 0.257, 0.628], ["O", 0.5514, 0.6267, 0.6395], ["O", 0.5844, 0.2019, 0.7105], ["B", 0.6345, 0.7854, 0.3463], ["B", 0.2424, 0.0566, 0.7733], ["P", 0.3564, 0.634, 0.5529], ["O", 0.473, 0.5409, 0.4774], ["P", 0.5888, 0.7136, 0.7707], ["O", 0.0915, 0.1673, 0.5199], ["O", 0.6578, 0.8658, 0.6422], ["O", 0.2062, 0.3233, 0.869], ["P", 0.4435, 0.0447, 0.3612], ["O", 0.5593, 0.8471, 0.3486], ["O", 0.6389, 0.9393, 0.2701], ["O", 0.4544, 0.7941, 0.4533], ["O", 0.2539, 0.386, 0.4465], ["B", 0.1452, 0.1036, 0.493], ["O", 0.3893, 0.3998, 0.607], ["O", 0.7558, 0.8355, 0.3704], ["P", 0.1607, 0.3861, 0.8328], ["O", 0.3543, 0.1749, 0.5842], ["O", 0.6041, 0.4577, 0.3012], ["O", 0.9232, 0.2201, 0.9109], ["O", 0.4613, 0.2799, 0.6666], ["H", 0.8134, 0.5741, 0.2346], ["H", 0.872, 0.2349, 0.2358], ["H", 0.1097, 0.5004, 0.2532], ["H", 0.8182, 0.9054, 0.2358], ["H", 0.346, 0.3071, 0.8576], ["H", 0.7086, 0.7478, 0.8828], ["H", 0.6606, 0.5856, 0.8442], ["H", 0.5835, 0.5267, 0.8934]]}, "definitions": "The barrier for holes is the channel's valence edge less the insulator's, and that for electrons is the insulator's conduction edge less the channel's. By our own rule, the glass's valence edge passes over one filled level for every 20 anions, which in oxides usually puts it 0.2 to 0.7 eV under the highest, and with nitrogen can put it further. Its conduction edge passes over up to as many empty levels that are spread over fewer than ten atoms.", "run_times": ["r²SCAN and HSE06 on the channel in our DFT code, 2 runs (3 to 12 atoms): 24 to 45 s each on 16 vCPUs (AMD EPYC, Intel Xeon).", "melt, quench and vibrations of the glass with PET-MAD, 6 runs (116 atoms): 2,556 to 2,947 s each on 4 vCPUs (AMD EPYC).", "r²SCAN relaxation of the glass in our DFT code, 6 runs (116 atoms): 564 to 1,702 s each on 16 vCPUs (AMD EPYC).", "levels of the glass in our DFT code, once with HSE06 and twice with dielectric-dependent PBE0, 6 runs (116 atoms): 204 to 500 s each on 16 vCPUs (AMD EPYC).", "melt and quench of the film with PET-MAD, 16 runs (157 atoms): 1,180 to 2,728 s each on 4 vCPUs (AMD EPYC, Intel Xeon).", "relaxation of the sheet on the film with PET-MAD and D3, 16 runs (193 atoms): 499 to 856 s each on 4 vCPUs (AMD EPYC).", "r²SCAN+rVV10 relaxation of the stack in our DFT code, 16 runs (193 atoms): 77 to 169 s each on 16 vCPUs (AMD EPYC, Intel Xeon)."]}